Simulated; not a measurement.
{"formula": "Y3In3USe8", "space_group": "R-3m", "property": "band gap", "method": {"name": "HSE06, without phonons or spin–orbit coupling", "program": "dft", "known_error": "We have no test on such magnets, and in our tests on four magnetic dioxides of actinides HSE06 missed the measured gap by 0.3 eV on average."}, "notes": ["Whether the gap is direct is judged in the zone of the magnetic cell, which is twice as large as the crystal's primitive cell and folds its bands.", "Spin–orbit coupling, which is left out, splits a partly filled f shell, and may change this gap markedly.", "The remaining notes are on the crystal's structure and ground state.", "A partly filled 5f shell has several states in r²SCAN, and a calculation can end in one that is up to 0.1 eV per atom above the lowest, with another gap and another ranking of the magnetic orders.", "The ground state's moments on uranium are the spins alone, without the orbital moments that spin–orbit coupling brings. The real moments on uranium, and their order, may be quite different, or they may vanish.", "r²SCAN puts the filled 5f levels of uranium too high and the empty ones too low, so the real gap may be much wider than r²SCAN's.", "r²SCAN+rVV10 can choose the wrong magnetic order, or give one to a crystal that really has none."], "caution": "The crystal's structure or ground state is in some doubt; see the notes after the results.", "values": {"band_gap_eV": 1.12, "gap_type": "indirect", "least_direct_gap_eV": 1.28, "band_gap_with_spin_orbit_eV": null}, "structure": {"cell": {"a": 8.224, "c": 22.948}, "sites": [["Y", "9d", 0.5, 0, 0.5], ["In", "9e", 0.5, 0, 0], ["U", "3b", 0, 0, 0.5], ["Se", "6c", 0, 0, 0.2364], ["Se", "18h", 0.1655, 0.8345, 0.5696]], "relaxed_in": "r²SCAN+rVV10", "starting_structure": "a calculated one from the Alexandria database"}, "ground_state": {"method": "r²SCAN+rVV10", "program": "dft", "energy_above_hull_meV_per_atom": 58, "band_gap_eV": 0.39, "band_gap_with_spin_orbit_eV": 0.35, "magnetic_order": "antiferromagnetic"}, "notes_on_the_results": {"notes": ["HSE06 with spin–orbit coupling isn't set up here for magnets. The change that the coupling makes in r²SCAN+rVV10 would leave a gap of 1.08 eV, but what it does to this partly filled shell there needn't hold in HSE06.", "The remaining notes are on the crystal's structure and ground state.", "A distortion to a lower symmetry strains the crystal by up to 0.3%, which is averaged out in the structure that is given.", "The ground state's band edges weren't searched for again with spin–orbit coupling, so its gap with that may be too wide."]}, "run_times": {"this_property": ["HSE06 single point with band energies, 2 runs (30 atoms, 8 k-points, bands at 4 k-points, spin-polarised): 71 min to 2.1 h each on 32 vCPUs (Intel Xeon).", "PBEsol+U single point, 2 runs (30 atoms, 4 k-points, spin-polarised): 47 s to 3.9 min each on 4 vCPUs (Intel Xeon).", "PBEsol+U search for the lowest filling of the orbitals (30 atoms, 4 k-points, spin-polarised, light settings): 5.2 min on 16 vCPUs (Intel Xeon).", "Together these used 107 vCPU-hours."]}}